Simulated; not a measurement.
{"formula": "FePd4Au3", "space_group": "P4/mmm", "property": "relaxed structure and formation energy", "method": {"name": "r²SCAN", "program": "dft", "known_error": "On magnetic metals in our tests, it missed measured formation enthalpies by 0.08 eV per atom and volumes by 2% on average. Its competing phases and elements may have used any of our builds. Put on one zero, their energies agreed within 0.13 meV per atom in nine of ten, but about one magnetic run in fifty ended in another state."}, "notes": ["A learned potential took the relaxation's first steps, and DFT finished it. No distortion of lower symmetry was looked for, except any that an order of spins or orbitals brings, so the crystal may be unstable against one.", "The values with spin–orbit coupling rest on a further run, with no atom moved and the spins started along c. All the others leave it out.", "The hull is built from a list of measured and predicted phases of these elements, in the same method. Most of those were relaxed by a learned potential and then loosely by DFT, which in a few left the potential's cell as it was.", "In our tests the cohesive energies of 22 transition metals missed by 0.4 eV per atom on average, and a compound carries its elements' errors in proportion.", "The states at the Fermi level are averaged over about 0.1 eV.", "A label such as Au1 counts that element's sites, in the structure's order.", "The formation energy is relative to ferromagnetic bcc Fe, fcc Pd (ferromagnetic in r²SCAN, unlike the real metal; the moments lower that metal by about 10 meV per Pd atom) and fcc Au.", "Our list of phases has no other structure of this formula, so none was compared.", "r²SCAN puts the magnetic metals Cr, Fe and Co too low in energy beside many of their compounds, so one that has been made can seem unstable, most of all where that element is among its competing phases. In our tests, the formation energies of CoSb, Co₂P, Zr₂Co, HfCo₂, FeGe, FeSi and Cr₃Si lay about 0.1 to 0.2 eV per atom above measured ones, but those of Pt's alloys with Cr or Fe (CrPt₃, FePt, FePt₃ and Fe₃Pt) lay about as far below.", "r²SCAN can give a metal moments that are too large, or that the real one lacks, and can choose the wrong order."], "structure": {"cell": {"a": 4.047, "c": 7.631}, "sites": [["Fe", "1a", 0, 0, 0], ["Pd", "4i", 0, 0.5, 0.2377], ["Au", "1b", 0, 0, 0.5], ["Au", "1c", 0.5, 0.5, 0], ["Au", "1d", 0.5, 0.5, 0.5]], "relaxed_in": "r²SCAN", "before_relaxation": {"source": "a guess, made by putting other elements into another crystal's structure, and relaxing or resizing it with learned potentials", "space_group": "P4/mmm", "cell": {"a": 4.028, "c": 7.718}, "sites": [["Fe", "1a", 0, 0, 0], ["Pd", "4i", 0, 0.5, 0.2367], ["Au", "1b", 0, 0, 0.5], ["Au", "1c", 0.5, 0.5, 0], ["Au", "1d", 0.5, 0.5, 0.5]]}}, "values": {"formation_energy_eV_per_atom": -0.139, "energy_above_hull_meV_per_atom": 0, "cohesive_energy_eV_per_atom": 4.06, "band_gap_eV": 0.0, "states_at_fermi_level_per_eV_per_atom": 0.31, "unenhanced_sommerfeld_coefficient_mJ_per_K2_per_mol_of_atoms": 0.73, "density_g_per_cm3": 14.25, "volume_Å3_per_atom": 15.62, "magnetic_order": "ferromagnetic", "kind_of_order_is_decided_in_this_method": true, "net_moment_μB_per_formula_unit": 4.1, "formation_energy_with_spin_orbit_eV_per_atom": -0.146, "band_gap_with_spin_orbit_eV": 0.0, "states_at_fermi_level_with_spin_orbit_per_eV_per_atom": 0.33, "dimensions_of_bonding": 3, "is_polar": false, "nearest_neighbours_Å": {"Fe–Pd": 2.72, "Pd–Au": 2.72}, "neighbours": {"Fe": "8 Pd at 2.72 Å and 4 Au at 2.86 Å [cuboctahedron]", "Pd": "2 Fe at 2.72 Å, 6 Au (2 at 2.72 and 4 at 2.85 Å) and 4 Pd at 2.86 Å [cuboctahedron]", "Au1": "8 Pd at 2.85 Å and 4 Au at 2.86 Å [cuboctahedron]", "Au2": "8 Pd at 2.72 Å and 4 Fe at 2.86 Å [cuboctahedron]", "Au3": "8 Pd at 2.85 Å and 4 Au at 2.86 Å [cuboctahedron]"}, "lowest_mixture_of_other_formulas": [{"formula": "FePd3Au2", "space_group": "Cmmm", "share_of_atoms": 0.75, "formation_energy_eV_per_atom": -0.146, "structure_is_by_analogy": true}, {"formula": "PdAu", "space_group": "I4_1/amd", "share_of_atoms": 0.25, "formation_energy_eV_per_atom": -0.111, "structure_is_from": "our own calculations"}], "energy_above_that_mixture_meV_per_atom": -2}, "notes_on_the_results": {"notes": ["The relaxed crystal is itself among the listed phases, one built by analogy with a form of FePd₄Cu₃."]}, "run_times": {"relaxation_and_ground_state": ["The learned potential PET-OMat, first guess at the structure, which DFT may not use (8 atoms): 7 s on 4 vCPUs (Intel Xeon).", "r²SCAN single point, 8 runs: from 9 s (8 atoms, 64 k-points, spin-polarised) to 30 s (16 atoms, 192 k-points, spin-polarised, light settings) on 4 vCPUs (AMD EPYC), summing to 2.3 min.", "r²SCAN single point, 7 runs (spin-polarised): from 14 s (16 atoms, 196 k-points, light settings) to 66 s (32 atoms, 196 k-points) on 16 vCPUs (AMD EPYC), summing to 3.2 min.", "r²SCAN relaxation, 4 runs (spin-polarised, 5 steps): from 13 s (8 atoms, 294 k-points) to 2.0 min (32 atoms, 196 k-points) on 16 vCPUs (AMD EPYC), summing to 3.2 min.", "r²SCAN single point with band energies (8 atoms, 720 k-points, bands at 160 k-points, spin-polarised): 18 s on 16 vCPUs (AMD EPYC).", "r²SCAN single point with density of states (8 atoms, 144 k-points, 1,152-point k-mesh for the density of states, spin-polarised): 14 s on 16 vCPUs (AMD EPYC).", "r²SCAN+SOC single point with density of states (8 atoms, 144 k-points, 1,152-point k-mesh for the density of states): 22 s on 16 vCPUs (AMD EPYC).", "Together these used 2.1 vCPU-hours."]}}